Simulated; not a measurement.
{"formula": "Ag2CdSiS4", "space_group": "I-42m", "property": "Seebeck coefficient against doping and temperature", "of": {"carriers": "holes"}, "method": {"name": "Boltzmann equation at a constant relaxation time, on HSE06's bands with spin–orbit coupling, as our own script fitted them to its levels and r²SCAN's", "program": "The DFT code and BoltzTraP2 26.3.1", "known_error": "In our only tests with gaps over 1 eV in r²SCAN, on three oxides and TiCoSb, whose gaps reach 2.2 eV, it fell short of all 14 measured coefficients, typically by a third."}, "notes": ["BoltzTraP2 interpolated the bands from 137 k-points that symmetry leaves distinct, and misses further points near the edges by about 1 meV.", "Each mass is that of one parabolic band with as many holes and the same conductivity or Seebeck coefficient.", "While one sign of carrier conducts, the coefficient depends on how the relaxation time changes with energy, and not on its length. The second set of values has scattering in proportion to the density of states, which in doped crystals missed measurements by more, nearly always falling short, and sometimes had the wrong sign.", "Doping only moves the Fermi level in the static crystal's bands, which is crude at 10²¹ per cm³. Phonon drag and polarons are left out, and whether the crystal can be so doped or so heated isn't calculated.", "The remaining notes are on the crystal's structure and ground state.", "r²SCAN puts Cu's and Ag's filled d levels too high, so such a compound's gap is typically 0.6 to 1.1 eV too narrow, and can close."], "caution": "Some of these results are doubtful; see the notes after them.", "values": {"net_doping_per_cm3": [1e+18, 1e+19, 1e+20, 1e+21], "seebeck_coefficient_microvolt_per_K": {"300 K": [591, 393, 196, 57], "600 K": [669, 471, 275, 115], "900 K": [727, 529, 333, 156]}, "seebeck_coefficient_with_scattering_by_density_of_states_microvolt_per_K": {"300 K": [578, 380, 182, -5], "600 K": [628, 429, 230, 36], "900 K": [668, 469, 271, 81]}, "seebeck_coefficient_by_axis_microvolt_per_K": {"a": {"300 K": [591, 392, 195, 49], "600 K": [663, 464, 268, 103], "900 K": [717, 519, 322, 143]}, "c": {"300 K": [905, 713, 537, 219], "600 K": [928, 729, 521, 253], "900 K": [890, 691, 489, 262]}}, "conductivity_over_relaxation_time_1e18_per_ohm_m_s": {"300 K": [0.025, 0.25, 2.5, 19], "600 K": [0.022, 0.22, 2.1, 17], "900 K": [0.018, 0.18, 1.8, 15]}, "conductivity_over_relaxation_time_by_axis_1e18_per_ohm_m_s": {"a": {"300 K": [0.038, 0.38, 3.7, 28], "600 K": [0.032, 0.32, 3.1, 24], "900 K": [0.025, 0.25, 2.5, 20]}, "c": {"300 K": [0.00013, 0.0013, 0.016, 2.8], "600 K": [0.0015, 0.015, 0.17, 4.2], "900 K": [0.0033, 0.033, 0.35, 4.8]}}, "fermi_level_below_the_valence_band_top_eV": {"300 K": [-0.13, -0.07, 0.0, 0.16], "600 K": [-0.29, -0.17, -0.05, 0.13], "900 K": [-0.49, -0.31, -0.13, 0.09]}, "conductivity_mass_in_electron_masses": {"300 K": [1.1, 1.1, 1.1, 1.5], "600 K": [1.3, 1.3, 1.3, 1.6], "900 K": [1.6, 1.6, 1.6, 1.9]}, "seebeck_mass_in_electron_masses": {"300 K": [2.1, 2.1, 2.0, 1.9], "600 K": [1.9, 1.9, 1.9, 2.1], "900 K": [2.0, 2.0, 2.1, 2.2]}, "highest_power_factor_over_relaxation_time_1e10_W_per_m_K2_s": {"300 K": 9.6, "600 K": 23, "900 K": 36}, "doping_at_that_power_factor_per_cm3": {"300 K": 1e+20, "600 K": 1e+21, "900 K": 1e+21}, "seebeck_coefficient_at_that_power_factor_microvolt_per_K": {"300 K": 170, "600 K": 115, "900 K": 159}, "gap_of_these_bands_eV": 2.1}, "structure": {"cell": {"a": 5.548, "c": 11.576}, "sites": [["Ag", "4d", 0, 0.5, 0.25], ["Cd", "2a", 0, 0, 0], ["Si", "2b", 0, 0, 0.5], ["S", "8i", 0.2173, 0.2173, 0.3884]], "relaxed_in": "r²SCAN", "starting_structure": "a calculated one, made by putting other elements into a structure from the Materials Project or the Crystallography Open Database and relaxing it with the learned potential PET-OMat"}, "ground_state": {"method": "r²SCAN", "program": "dft", "energy_above_hull_meV_per_atom": 14, "magnetic_order": "none"}, "notes_on_the_results": {"notes": ["The bands are r²SCAN's, corrected by a fit to HSE06's own levels at 44 k-points. Near the edges the fit misses a point that is left out of it by about 1 meV, on average.", "The bands have a gap of 2.10 eV, against a gap of 1.40 eV in r²SCAN with spin–orbit coupling.", "Within 0.3 eV of their top, the valence bands have maxima at the zone-boundary point k = (0.5, 0.5, 0) (one valley), at Γ (one valley, 0.14 eV lower), at Γ (one valley, 0.16 eV lower), at a point near k = (0.57, 0, 0.01) (4 valleys, in one spin–orbit branch, 0.19 eV lower) and further off at other points. Here k is in the reciprocal axes of the conventional cell. Valleys with a barrier of under 15 meV between them count as one. Where the coupling parts the spins, a valley that is named for a point may lie beside it.", "The values without an axis are for grains of all orientations side by side. It can conduct under 5% as well along c as it does at best, so the coefficient there is of little use.", "The highest power factor is sought among the dopings of 10¹⁷ to 10²¹ per cm³ that give the coefficient the carriers' own sign, and leave the Fermi level within 0.5 eV of the gap. At 600 K it is still rising at one of those limits.", "The remaining notes are on the crystal's structure and ground state.", "The crystal lies 14 meV per atom above another structure of this formula, one built by analogy with a form of Li₂CdSiS₄, in space group Pmn2_1."]}, "run_times": {"this_property": ["r²SCAN+SOC single point with band energies, 3 runs (8 atoms, 75 k-points): from 12 s (bands at 27 k-points) to 32 s (bands at 109 k-points) on 16 vCPUs (Intel Xeon), summing to 63 s.", "r²SCAN+SOC single point with band energies, 2 runs (8 atoms, 75 k-points): 19 s (bands at 3 k-points) and 34 s (bands at 6 k-points) on 4 vCPUs (Intel Xeon).", "Gaussian-process model of a hybrid's correction to the bands, 3 runs: 1 to 2 s each on 4 vCPUs (AMD EPYC), summing to 4 s.", "HSE06+SOC single point with band energies, 2 runs (8 atoms, 3×3×3 k-mesh, light settings): 3.1 min (bands at 17 k-points) and 3.6 min (bands at 21 k-points) on 16 vCPUs (Intel Xeon).", "BoltzTraP2, band interpolation and Boltzmann transport (8 atoms, 10 bands, 137 irreducible k-points): 8 s on 4 vCPUs (AMD EPYC).", "BoltzTraP2, band interpolation and search for valleys (8 atoms, 10 bands, 137 irreducible k-points): 7 s on 4 vCPUs (AMD EPYC).", "Together these used 2.1 vCPU-hours."]}}